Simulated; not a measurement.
{"formula": "Sc2AgZn", "space_group": "Fm-3m", "property": "plasma frequency and Fermi velocity", "method": {"name": "r²SCAN", "program": "The DFT code and BoltzTraP2 26.3.1", "known_error": "In our tests on 28 metals, its plasma frequencies missed the measured ones by 13% in the median and were mostly too high, most of all in the magnets Fe and FeSn, at 1.7 and 2.6 times the measured."}, "notes": ["BoltzTraP2 interpolated the bands from 220 irreducible k-points. The sums over the Fermi surface are at 300 K, without spin–orbit coupling. The plasma frequency is Drude's, unscreened. All electrons are taken to have one mean free path λ, which isn't calculated. Correlations that make electrons heavier are left out."], "values": {"plasma_frequency_eV": 5.09, "rms_fermi_velocity_1e5_m_per_s": 5.32, "resistivity_times_mean_free_path_1e-16_ohm_m2": 10.5}, "structure": {"cell": {"a": 6.757}, "sites": [["Sc", "8c", 0.25, 0.25, 0.25], ["Ag", "4a", 0, 0, 0], ["Zn", "4b", 0.5, 0.5, 0.5]], "relaxed_in": "r²SCAN", "starting_structure": "a calculated one from the Materials Project"}, "ground_state": {"method": "r²SCAN", "program": "dft", "energy_above_hull_meV_per_atom": 13, "magnetic_order": "none"}, "notes_on_the_results": {"notes": ["On their own k-mesh, these sums have 0.68 states per eV and atom at the Fermi level."]}, "run_times": {"this_property": ["r²SCAN single point with band energies, 5 runs (4 atoms, 8×8×8 k-mesh): from 6 s (bands at 45 k-points) to 10 s (bands at 320 k-points) on 4 vCPUs (AMD EPYC), summing to 41 s.", "BoltzTraP2, band interpolation and Boltzmann transport, 3 runs (4 atoms, 4 bands): from 5 s (45 irreducible k-points) to 7 s (220 irreducible k-points) on 4 vCPUs (AMD EPYC), summing to 18 s.", "Together these used 3.9 vCPU-minutes."]}}